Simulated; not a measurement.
{"formula": "In3Te", "space_group": "R-3m", "property": "relaxed structure and formation energy", "method": {"name": "r²SCAN+rVV10", "program": "dft"}, "notes": ["A learned potential took the relaxation's first steps, and DFT finished it. No distortion of lower symmetry was looked for, except any that an order of spins or orbitals brings, so the crystal may be unstable against one.", "The values with spin–orbit coupling rest on a further run, with no atom moved. All the others leave it out.", "The hull is built from a list of measured and predicted phases of these elements, in the same method. Most of those were relaxed by a learned potential and then loosely by DFT, which in a few left the potential's cell as it was.", "The states at the Fermi level are averaged over about 0.1 eV.", "A label such as In1 counts that element's sites, in the structure's order.", "The formation energy is relative to fcc In and trigonal Te.", "Our list of phases has no other structure of this formula, so none was compared."], "structure": {"cell": {"a": 4.147, "c": 23.181}, "sites": [["In", "3a", 0, 0, 0], ["In", "6c", 0, 0, 0.2498], ["Te", "3b", 0, 0, 0.5]], "relaxed_in": "r²SCAN+rVV10", "before_relaxation": {"source": "a calculated one from the Alexandria database", "space_group": "R-3m", "cell": {"a": 4.254, "c": 23.417}, "sites": [["In", "3a", 0, 0, 0], ["In", "6c", 0, 0, 0.2488], ["Te", "3b", 0, 0, 0.5]]}}, "values": {"formation_energy_eV_per_atom": -0.172, "energy_above_hull_meV_per_atom": 48, "cohesive_energy_eV_per_atom": 2.78, "band_gap_eV": 0.0, "states_at_fermi_level_per_eV_per_atom": 0.38, "unenhanced_sommerfeld_coefficient_mJ_per_K2_per_mol_of_atoms": 0.89, "density_g_per_cm3": 6.81, "volume_Å3_per_atom": 28.78, "magnetic_order": "none", "formation_energy_with_spin_orbit_eV_per_atom": -0.169, "band_gap_with_spin_orbit_eV": 0.0, "states_at_fermi_level_with_spin_orbit_per_eV_per_atom": 0.38, "dimensions_of_bonding": 3, "is_polar": false, "nearest_neighbours_Å": {"In–Te": 3.07, "In–In": 3.08}, "neighbours": {"In1": "6 In at 3.08 Å [octahedron, angles 85 to 95°]", "In2": "3 Te at 3.07 Å and 3 In at 3.08 Å", "Te": "6 In at 3.07 Å [TeIn₆ octahedron, angles 85 to 95°]"}, "lowest_mixture_of_other_formulas": [{"formula": "In4Te3", "space_group": "Pnnm", "share_of_atoms": 0.583, "formation_energy_eV_per_atom": -0.377, "structure_is_from": "the Materials Project"}, {"formula": "In", "share_of_atoms": 0.417}], "energy_above_that_mixture_meV_per_atom": 48}, "notes_on_the_results": {"notes": ["Through its 3 Te, In2 shares edges with 3 In, and corners with 9 In (In–Te–In 85 to 180°).", "No moments survive from a start with parallel spins."], "on_the_method": {"known_error": "On compounds with a large volume per atom in our tests, it missed measured formation enthalpies by 0.06 eV per atom and volumes by 1.7% on average. Its competing phases and elements may have used any of our builds. Put on one zero, their energies agreed within 0.13 meV per atom in nine of ten, but about one magnetic run in fifty ended in another state."}}, "run_times": {"relaxation_and_ground_state": ["The learned potential PET-MAD, first guess at the structure, which DFT may not use (4 atoms): 15 s on 4 vCPUs (AMD EPYC).", "r²SCAN+rVV10 single point, 3 runs (4 atoms): from 6 s (338 k-points, light settings) to 7 s (338 k-points, spin-polarised, light settings) on 4 vCPUs (AMD EPYC), summing to 20 s.", "r²SCAN+rVV10 relaxation (4 atoms, 392 k-points, 5 steps): 12 s on 4 vCPUs (AMD EPYC).", "r²SCAN+rVV10 relaxation (4 atoms, 2,048 k-points, 6 steps): 17 s on 16 vCPUs (AMD EPYC).", "r²SCAN+rVV10 single point with band energies (4 atoms, 400 k-points, bands at 213 k-points): 14 s on 4 vCPUs (AMD EPYC).", "r²SCAN+rVV10 single point with density of states (4 atoms, 1,372 k-points): 8 s on 16 vCPUs (AMD EPYC).", "r²SCAN+rVV10+SOC single point with density of states (4 atoms, 1,372 k-points): 14 s on 16 vCPUs (AMD EPYC).", "Together these used 14 vCPU-minutes."]}}